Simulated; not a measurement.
{"formula": "Zn2FeCr3O8", "space_group": "R-3m", "property": "relaxed structure and formation energy", "method": {"name": "r²SCAN+U (U = 2.5 eV on Fe and 1 eV on Cr)", "program": "dft", "known_error": "On oxides and halides with a U in our tests, it missed measured formation enthalpies by 0.03 eV per atom and volumes by 1% on average. Its competing phases and elements may have used any of our builds. Put on one zero, their energies agreed within 0.13 meV per atom in nine of ten, but about one magnetic run in fifty ended in another state."}, "notes": ["A learned potential took the relaxation's first steps, and DFT finished it. No distortion of lower symmetry was looked for, except any that an order of spins or orbitals brings, so the crystal may be unstable against one.", "The hull is built from a list of measured and predicted phases of these elements, in the same method. Most of those were relaxed by a learned potential and then loosely by DFT, which in a few left the potential's cell as it was.", "The energies of the metals with a U, and of O₂, F₂ and Cl₂, each have a shift that is fitted to measured formation enthalpies.", "A label such as O1 counts that element's sites, in the structure's order.", "The formation energy is relative to hcp Zn, Fe's fitted energy, Cr's fitted energy and O₂'s fitted energy.", "Our list of phases has no other structure of this formula, so none was compared.", "The relaxed crystal is itself among the listed phases, one from the Materials Project.", "Its gap is called direct or indirect in the zone of the magnetic cell, which is twice as large as the crystal's primitive cell and folds its bands.", "In our tests on oxides, the gap in r²SCAN with a U missed measured ones by 0.5 eV on average, and was about as often too wide as too narrow.", "r²SCAN+U can choose the wrong magnetic order, or give one to a crystal that really has none."], "caution": "Some of these results are doubtful; see the notes after them.", "values": {"formation_energy_eV_per_atom": -2.121, "energy_above_hull_meV_per_atom": 1, "band_gap_eV": 2.22, "gap_is_direct": true, "least_direct_gap_eV": 2.22, "density_g_per_cm3": 5.35, "volume_Å3_per_atom": 10.43, "magnetic_order": "antiferromagnetic", "kind_of_order_is_decided_in_this_method": true, "net_moment_μB_per_formula_unit": 0.0, "dimensions_of_bonding": 3, "is_polar": false, "nearest_neighbours_Å": {"Zn–O": 1.96, "Cr–O": 1.99, "Fe–O": 2.02}, "neighbours": {"Zn": "4 O (3 at 1.96 and 1 at 1.98 Å) [ZnO₄ tetrahedron]", "Fe": "6 O at 2.02 Å [FeO₆ octahedron, angles 84 to 96°]", "Cr": "6 O (4 at 1.99 and 2 at 2.00 Å) [CrO₆ octahedron, angles 85 to 95°]", "O1": "1 Zn at 1.98 Å and 3 Cr at 2.00 Å", "O2": "1 Zn at 1.96 Å, 2 Cr at 1.99 Å and 1 Fe at 2.02 Å"}, "shortest_distances_of_other_pairs_Å": {"Cr–Cr": 2.95, "Fe–Cr": 2.96, "Zn–Cr": 3.46, "Zn–Fe": 3.46, "Zn–Zn": 3.61}, "lowest_mixture_of_other_formulas": [{"formula": "ZnCr2O4", "space_group": "Fd-3m", "share_of_atoms": 0.5, "formation_energy_eV_per_atom": -2.261, "structure_is_from": "the Materials Project"}, {"formula": "ZnFeCrO4", "space_group": "Imma", "share_of_atoms": 0.5, "formation_energy_eV_per_atom": -1.983, "structure_is_from": "the Materials Project"}], "energy_above_that_mixture_meV_per_atom": 1}, "structure": {"cell": {"a": 5.903, "c": 14.512}, "sites": [["Zn", "6c", 0, 0, 0.3755], ["Fe", "3a", 0, 0, 0], ["Cr", "9d", 0.5, 0, 0.5], ["O", "6c", 0, 0, 0.239], ["O", "18h", 0.1529, 0.8471, 0.0883]], "relaxed_in": "r²SCAN+U (U = 2.5 eV on Fe and 1 eV on Cr)", "before_relaxation": {"source": "a calculated one from the Materials Project", "space_group": "R-3m", "cell": {"a": 6.025, "c": 14.714}, "sites": [["Zn", "6c", 0, 0, 0.3756], ["Fe", "3a", 0, 0, 0], ["Cr", "9d", 0.5, 0, 0.5], ["O", "6c", 0, 0, 0.2381], ["O", "18h", 0.1521, 0.8479, 0.0877]]}}, "notes_on_the_results": {"notes": ["Through its 4 O, Zn shares corners with 3 Fe and 9 Cr. Through its 6 O, Fe shares edges with 6 Cr, and corners with 6 Zn. Through its 6 O, Cr shares edges with 2 Fe and 4 Cr, and corners with 6 Zn.", "In its magnetic order, a distortion strains the crystal by up to 0.2% and shifts atoms by up to 0.01 Å, which is averaged out in the structure that is given.", "Occupations of the d shells' natural orbitals, out of 1 for each spin, with U = 1 eV on Cr and 2.5 eV on Fe: Fe, majority 1.00 × 3, 0.99 × 2 and minority 0.28, 0.27, 0.08 × 3; Cr, majority 0.98 × 3, 0.31, 0.30 and minority 0.24 × 2, 0.09 × 3."]}, "run_times": {"relaxation_and_ground_state": ["r²SCAN+U single point, 7 runs: from 8 s (14 atoms, 4×4×4 k-mesh, light settings) to 15 s (28 atoms, 32 k-points, spin-polarised, light settings) on 4 vCPUs, summing to 74 s.", "r²SCAN+U single point, 7 runs (spin-polarised): from 7 s (28 atoms, 32 k-points, light settings) to 38 s (14 atoms, 7×7×7 k-mesh) on 16 vCPUs, summing to 1.9 min.", "r²SCAN+U relaxation, 2 runs (14 atoms, 4×4×4 k-mesh, spin-polarised): 12 s (5 steps) and 17 s (6 steps) on 4 vCPUs (AMD EPYC).", "r²SCAN+U relaxation (28 atoms, 36 k-points, spin-polarised, 5 steps): 24 s on 16 vCPUs (AMD EPYC).", "r²SCAN+U single point (14 atoms, 4×4×4 k-mesh, spin-polarised): 22 s on 4 vCPUs (AMD EPYC).", "r²SCAN+U single point with band energies, 2 runs (28 atoms, 150 k-points, spin-polarised): 40 s (bands at 35 k-points) and 68 s (bands at 96 k-points) on 16 vCPUs (AMD EPYC).", "Together these used 73 vCPU-minutes."]}}